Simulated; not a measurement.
{"formula": "Sr2NiPd4Ga3", "space_group": "P-4m2", "property": "electric field gradients and quadrupole couplings", "method": {"name": "r²SCAN", "program": "our DFT code", "known_error": "In our tests on 74 crystals, 83 quadrupole couplings of various elements lay typically 10% from the measured ones, and within 25% four times in five, though small ones can be far off."}, "notes": ["The gradients are for atoms at rest. Vzz is the tensor's principal value of largest size. A coupling is the size of eQVzz/h, for the isotope's tabulated quadrupole moment Q (Stone, IAEA, INDC(NDS)-0833, 2021). A site's number counts its element's sites in the structure's order.", "The gradient at Ni is less sure than the known error says. In our repeats of gradients over 0.3 × 10²¹ V/m² that passed our other checks, our DFT code's and VASP's sizes differed by over a quarter at 17 of 48 sites of Ni and 12 of 44 of Ir, against 4% of all others."], "caution": "Some of these results are doubtful; see the notes after them.", "values": {"sites": {"Sr": {"Vzz_1e21_V_per_m2": 1.02, "asymmetry": 0.1, "isotope": "87Sr", "quadrupole_coupling_size_MHz": 7.54, "highest_NQR_line_MHz": 1.26}, "Ni": {"Vzz_1e21_V_per_m2": -0.76, "asymmetry": 0.0, "isotope": "61Ni", "quadrupole_coupling_size_MHz": 2.97, "highest_NQR_line_MHz": 1.49}, "Pd1": {"Vzz_1e21_V_per_m2": 4.72, "asymmetry": 0.0, "isotope": "105Pd", "quadrupole_coupling_size_MHz": 75.4, "highest_NQR_line_MHz": 22.6}, "Pd2": {"Vzz_1e21_V_per_m2": 5.89, "asymmetry": 0.0, "isotope": "105Pd", "quadrupole_coupling_size_MHz": 94.0, "highest_NQR_line_MHz": 28.2}, "Pd3": {"Vzz_1e21_V_per_m2": -4.28, "asymmetry": 0.7, "isotope": "105Pd", "quadrupole_coupling_size_MHz": 68.2, "highest_NQR_line_MHz": 19.0}, "Ga1": {"Vzz_1e21_V_per_m2": -0.24, "asymmetry": 0.0, "Vzz_axis": "along c", "isotope": "69Ga", "quadrupole_coupling_size_MHz": 0.973, "highest_NQR_line_MHz": 0.487}, "Ga2": {"Vzz_1e21_V_per_m2": -4.95, "asymmetry": 0.12, "Vzz_axis": "along c (towards a neighbouring Pd)", "isotope": "69Ga", "quadrupole_coupling_size_MHz": 20.5, "highest_NQR_line_MHz": 10.3}}}, "structure": {"cell": {"a": 4.287, "c": 10.482}, "sites": [["Sr", "2g", 0, 0.5, 0.2416], ["Ni", "1a", 0, 0, 0], ["Pd", "1c", 0.5, 0.5, 0.5], ["Pd", "1d", 0, 0, 0.5], ["Pd", "2g", 0, 0.5, 0.8687], ["Ga", "1b", 0.5, 0.5, 0], ["Ga", "2g", 0, 0.5, 0.6276]], "relaxed_in": "r²SCAN", "starting_structure": "a calculated one from the Alexandria database"}, "ground_state": {"method": "r²SCAN", "program": "our DFT code", "energy_above_hull_meV_per_atom": 104, "magnetic_order": "none"}, "notes_on_the_results": {"notes": ["At Ga1, a coarser mesh of k-points changes the gradient by 7%.", "By Löwdin's projections, Ga1's p orbital along the axis of Vzz holds 0.73 electrons, and the two across it 0.75 each on average; Ga2's p orbital along the axis of Vzz holds 0.81 electrons, and the two across it 0.70 each on average. These counts move charge from anions to cations, so they compare only between sites with like neighbours, and to about 0.03 electron. In our tests an imbalance of under 0.2 electron followed the gradient poorly.", "The gradient at Pd1, Pd2 and Pd3 is what is left of large parts that cancel. In our repeats of gradients over 0.3 × 10²¹ V/m² that passed our other checks, our DFT code's and VASP's sizes differed by over a quarter at 3 of 36 sites of Pd and 12 of 55 of Pt.", "At Sr, Ni, Pd1, Pd2 and Pd3, a coarser mesh of k-points may change the gradient by up to a quarter, or by 0.04 × 10²¹ V/m² where it is small."]}, "run_times": {"this_property": ["Our DFT code, r²SCAN single point with electric field gradients (10 atoms, 2,000 k-points): 69 s on 16 vCPUs (Intel Xeon).", "Our DFT code, r²SCAN single point with electric field gradients (10 atoms, 968 k-points): 2.2 min on 4 vCPUs (Intel Xeon).", "Our DFT code, r²SCAN single point (10 atoms, 432 k-points): 71 s on 4 vCPUs (Intel Xeon).", "Together these used 32 vCPU-minutes."]}}